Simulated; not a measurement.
{"formula": "Sc5MgPt6", "space_group": "Immm", "property": "Bader charges", "method": {"name": "r²SCAN, with Bader's analysis of the density", "program": "our DFT code", "known_error": "In our tests on over 100 crystals, our DFT code's and VASP's mean charges of an element differed by 0.01 e in the median, and by about 0.3 e at most, in perchlorates, where our DFT code's match a calculation with all the electrons."}, "notes": ["Sites are numbered by element in the order of the structure's list, and are given only where an element's atoms differ by 0.05 e or more.", "A Bader charge is not an oxidation state: in a salt it's usually smaller, and in an alloy it also counts how the atoms share the space.", "Our own script averages the atoms' charges, and gives any maximum of the density on a bond between two like atoms of a non-metal or metalloid to those atoms.", "Electrons between the atoms, as in an electride, count as an atom's unless the density has a maximum there.", "The values leave out spin–orbit coupling."], "values": {"mean_charges_e": {"Sc": 1.69, "Mg": 1.61, "Pt": -1.67}, "charges_of_unlike_sites_e": {"Pt1": -1.73, "Pt2": -1.65}, "mean_basin_volumes_Å3": {"Sc": 9.9, "Mg": 5.6, "Pt": 25.6}}, "structure": {"cell": {"a": 4.627, "b": 6.506, "c": 13.881}, "sites": [["Sc", "2a", 0, 0, 0], ["Sc", "4i", 0, 0, 0.3385], ["Sc", "4j", 0.5, 0, 0.1671], ["Mg", "2d", 0.5, 0, 0.5], ["Pt", "4h", 0, 0.2579, 0.5], ["Pt", "8l", 0, 0.2465, 0.1701]], "relaxed_in": "r²SCAN", "starting_structure": "a calculated one from the Alexandria database"}, "ground_state": {"method": "r²SCAN", "program": "our DFT code", "energy_above_hull_meV_per_atom": 7, "magnetic_order": "none"}, "run_times": {"this_property": ["Our DFT code, r²SCAN single point with Bader charges (12 atoms, 432 k-points): 12 s on 16 vCPUs (AMD EPYC)."]}}